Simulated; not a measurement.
{"pair": "K–Pd", "atomic_numbers": [19, 46], "series": ["Short-range repulsion between K and another atom", "Short-range repulsion between Pd and another atom"], "about": "The energy of two neutral atoms as they're pushed together, over that of the separate atoms in the same method. It sets how an ion scatters and slows in plasma etching, sputtering and implantation. Each value is that of the lowest electronic state found with the nuclei at rest. A real collision can be too fast to stay in that state, and can eject electrons, and in a solid the neighbours change the last few eV.", "method": "All-electron calculations in PySCF, spin-unrestricted, with scalar relativity (spin-free X2C), Gaussian nuclei, density fitting and no spin–orbit coupling. The basis is Dyall's uncontracted all-electron triple-zeta one, to which we added even-tempered diffuse functions, and d and f functions in its gaps. It has no counterpoise correction. Of the functionals, r²SCAN is the main one, and only ωB97M-V has a term for dispersion.", "search": "At each distance r²SCAN searched the spins and the numbers of filled σ, π, δ and φ orbitals, in the like double-zeta basis, with real orbitals and the symmetry C2v. It moved one electron at a time, tried the neighbouring distances' configurations and orbitals, and tried opposite spins on the two atoms. The other methods ranked up to twelve of its configurations within 2 eV of its lowest, in that basis. Its own lowest few and each of theirs were then run in the triple-zeta basis, where each method gives its lowest. They all start from r²SCAN's orbitals, so they can miss a state that it puts higher or lacks, as where Hartree–Fock would part the two spins further, or slide into another of the same symmetry. No solution's stability was tested, so one may be a saddle point, and too high. For each free atom, up to eight within 2 eV were run in every method. A d-block atom was also run from every high-spin filling of its s and d orbitals, and of their hybrids. Under about 100 eV, Hartree–Fock then made a like search of its own for the pair, and gives the lower of its two results. MP2 and CCSD(T) weren't run on that search's states.", "correlated_methods": "CCSD(T) is unrestricted MP2 in the triple-zeta basis, plus the difference between CCSD(T) and MP2 in the double-zeta one, without its highest empty orbitals. For the pair it's the lowest over the configurations that are lowest in r²SCAN, ωB97M-V or MP2. A run with an amplitude over 0.6 has broken down, and isn't counted, for the pair or for an atom. CCSD(T) also needs the same Hartree–Fock determinant in both bases. So under 100 eV it isn't given where a jump in the difference between their MP2 correlation energies suggests otherwise, as at about 0.2% of points. MP2 and CCSD(T) correlate the outer 27 of the 65 electrons, and are given only at distances where a gap still lies between those and the rest. In MP2 tests of four heavy pairs that freeze shallow shells, that raised the repulsion by up to 4% at 20 to 110 eV, and by up to 16% at a few eV.", "formulas": "ZBL, Kr–C and Molière aren't calculations of this pair. They're the general screened Coulomb formulas that simulators of sputtering and implantation use, with the last two on Firsov's screening length, as in SDTrimSP's manual (Mutzke et al., report IPP 2019-02).", "numerical_checks": "A sample of 89 pairs was searched again, about twice as widely. Atoms with open d shells are the hardest to search, and there is one such atom in 39 of those pairs, and two in 14. Of the sample's 1845 distances, the second search was over 0.05 eV lower at 5 (at worst by 0.08 eV, for Mg–La at 2.2 Å, or 4% of its energy of 2.11 eV), and the first at 4 (at worst by 0.12 eV, for Br–Zr at 2 Å, or 7.1% of its energy of -1.67 eV). At 24 test geometries of 12 pairs, a much finer grid, exact integrals on the same density, and dropping fewer nearly dependent functions each moved r²SCAN's repulsion by at most 0.004 eV, and at most 0.7%.", "lab_check": "This sort of pair hasn't been checked against measurements, which we have only for pairs of noble gases. Pairs of noble gases missed our check against 26 curves of 14 pairs, which were fitted to the scattering of fast beams between 1954 and 1974, and mostly come from one review (Leonas, Sov. Phys. Usp. 15, 266 (1973)). At the middles of those curves, from 0.4 to 78 eV, r²SCAN's closest approach is off by a mean 5.4% (the mark was 5%, the signed mean is +3.7% and the worst 13%), CCSD(T)'s by 5.4% and the ZBL formula's by 9.7%. In its changes between pairs, of a mean 0.61 Å, r²SCAN is off by 21% (the mark was a third), with the right sign in 219 of the 222 over 0.1 Å.", "free_atoms_in_r²SCAN": {"K": {"spin": 1, "highest_filled_level_eV": -2.59}, "Pd": {"spin": 0, "highest_filled_level_eV": -4.03, "spin_in_other_methods": {"Hartree–Fock": 2}}}, "energies_eV": [{"distance_Å": 0.25, "r²SCAN": 9170.4, "LDA": 9148.9, "PBE0": 9166.6, "ωB97M-V": 9172.1, "Hartree–Fock": 9182.7, "ZBL": 9227.0, "Kr–C": 9067.9, "Molière": 9063.5}, {"distance_Å": 0.3, "r²SCAN": 6117.5, "LDA": 6097.9, "PBE0": 6114.7, "ωB97M-V": 6119.5, "Hartree–Fock": 6132.8, "MP2": 6127.3, "CCSD(T)": 6128.0, "ZBL": 5990.3, "Kr–C": 5926.9, "Molière": 6131.1}, {"distance_Å": 0.35, "r²SCAN": 4167.3, "LDA": 4152.8, "PBE0": 4165.3, "ωB97M-V": 4168.9, "Hartree–Fock": 4177.0, "MP2": 4173.7, "CCSD(T)": 4174.0, "ZBL": 4058.8, "Kr–C": 4033.9, "Molière": 4340.6}, {"distance_Å": 0.4, "r²SCAN": 2904.6, "LDA": 2892.7, "PBE0": 2903.2, "ωB97M-V": 2905.8, "Hartree–Fock": 2912.4, "MP2": 2908.5, "CCSD(T)": 2908.9, "ZBL": 2843.5, "Kr–C": 2831.6, "Molière": 3173.2}, {"distance_Å": 0.45, "r²SCAN": 2093.3, "LDA": 2083.1, "PBE0": 2092.5, "ωB97M-V": 2094.8, "Hartree–Fock": 2101.2, "MP2": 2096.5, "CCSD(T)": 2097.2, "ZBL": 2046.3, "Kr–C": 2037.4, "Molière": 2374.2}, {"distance_Å": 0.5, "r²SCAN": 1548.1, "LDA": 1538.9, "PBE0": 1547.2, "ωB97M-V": 1549.3, "Hartree–Fock": 1554.3, "MP2": 1550.9, "CCSD(T)": 1551.3, "ZBL": 1505.3, "Kr–C": 1496.4, "Molière": 1807.1}, {"distance_Å": 0.6, "r²SCAN": 897.8, "LDA": 890.8, "PBE0": 897.5, "ωB97M-V": 899.4, "Hartree–Fock": 903.9, "MP2": 900.5, "CCSD(T)": 901.0, "ZBL": 857.9, "Kr–C": 848.3, "Molière": 1085.4}, {"distance_Å": 0.7, "r²SCAN": 530.8, "LDA": 525.2, "PBE0": 530.6, "ωB97M-V": 532.2, "Hartree–Fock": 536.2, "MP2": 532.5, "CCSD(T)": 533.0, "ZBL": 515.1, "Kr–C": 506.4, "Molière": 673.9}, {"distance_Å": 0.8, "r²SCAN": 310.2, "LDA": 306.0, "PBE0": 310.2, "ωB97M-V": 311.5, "Hartree–Fock": 314.7, "MP2": 311.2, "CCSD(T)": 311.8, "ZBL": 321.5, "Kr–C": 314.3, "Molière": 427.9}, {"distance_Å": 0.9, "r²SCAN": 186.2, "LDA": 182.9, "PBE0": 186.5, "ωB97M-V": 187.6, "Hartree–Fock": 190.6, "MP2": 186.8, "CCSD(T)": 187.6, "ZBL": 206.8, "Kr–C": 200.9, "Molière": 276.3}, {"distance_Å": 1.0, "r²SCAN": 115.4, "LDA": 112.8, "PBE0": 115.8, "ωB97M-V": 116.8, "Hartree–Fock": 119.8, "MP2": 115.8, "CCSD(T)": 116.7, "ZBL": 136.3, "Kr–C": 131.3, "Molière": 180.6}, {"distance_Å": 1.1, "r²SCAN": 73.14, "LDA": 70.97, "PBE0": 73.62, "ωB97M-V": 74.57, "Hartree–Fock": 77.41, "MP2": 73.56, "CCSD(T)": 74.41, "ZBL": 91.72, "Kr–C": 87.35, "Molière": 119.3}, {"distance_Å": 1.2, "r²SCAN": 46.66, "LDA": 44.78, "PBE0": 47.16, "ωB97M-V": 48.06, "Hartree–Fock": 50.77, "MP2": 47.04, "CCSD(T)": 47.84, "ZBL": 62.87, "Kr–C": 58.88, "Molière": 79.45}, {"distance_Å": 1.3, "r²SCAN": 29.5, "LDA": 27.85, "PBE0": 30.02, "ωB97M-V": 30.85, "Hartree–Fock": 33.4, "MP2": 29.84, "CCSD(T)": 30.6, "ZBL": 43.82, "Kr–C": 40.11, "Molière": 53.28}, {"distance_Å": 1.4, "r²SCAN": 18.26, "LDA": 16.81, "PBE0": 18.8, "ωB97M-V": 19.55, "Hartree–Fock": 21.93, "MP2": 18.58, "CCSD(T)": 19.28, "ZBL": 31.01, "Kr–C": 27.55, "Molière": 35.95}, {"distance_Å": 1.5, "r²SCAN": 10.94, "LDA": 9.67, "PBE0": 11.5, "ωB97M-V": 12.18, "Hartree–Fock": 14.39, "MP2": 11.26, "CCSD(T)": 11.89, "ZBL": 22.25, "Kr–C": 19.06, "Molière": 24.38}, {"distance_Å": 1.6, "r²SCAN": 6.246, "LDA": 5.124, "PBE0": 6.814, "ωB97M-V": 7.42, "Hartree–Fock": 9.47, "MP2": 6.569, "CCSD(T)": 7.121, "ZBL": 16.17, "Kr–C": 13.25, "Molière": 16.61}, {"distance_Å": 1.8, "r²SCAN": 1.428, "LDA": 0.544, "PBE0": 1.991, "ωB97M-V": 2.489, "Hartree–Fock": 4.241, "MP2": 1.816, "CCSD(T)": 2.168, "ZBL": 8.841, "Kr–C": 6.499, "Molière": 7.792}, {"distance_Å": 2.0, "r²SCAN": -0.409, "LDA": -1.124, "PBE0": 0.108, "ωB97M-V": 0.526, "Hartree–Fock": 1.988, "MP2": 0.104, "CCSD(T)": 0.218, "ZBL": 5.026, "Kr–C": 3.231, "Molière": 3.702}, {"distance_Å": 2.2, "r²SCAN": -1.109, "LDA": -1.691, "PBE0": -0.654, "ωB97M-V": -0.31, "Hartree–Fock": 0.902, "MP2": -0.538, "CCSD(T)": -0.572, "ZBL": 2.95, "Kr–C": 1.624, "Molière": 1.777}], "closest_approach": {"about": "The turning point of a head-on collision with that energy in the centre-of-mass frame, by interpolating each method's energies.", "values": [{"energy_eV": 1, "distance_Å": {"r²SCAN": 1.833, "LDA": 1.767, "PBE0": 1.883, "ωB97M-V": 1.935, "Hartree–Fock": 2.174, "MP2": 1.872, "CCSD(T)": 1.897, "ZBL": 2.636, "Kr–C": 2.343, "Molière": 2.358}, "formulas'_errors_in_%_of_r²SCAN's_distance": {"ZBL": 43.8, "Kr–C": 27.8, "Molière": 28.7}, "of_the_methods_but_Hartree–Fock": {"spread_in_%_of_r²SCAN's_distance": 9.1, "against_ZBL": "all stop the atoms closer together"}}, {"energy_eV": 3, "distance_Å": {"r²SCAN": 1.711, "LDA": 1.67, "PBE0": 1.74, "ωB97M-V": 1.768, "Hartree–Fock": 1.891, "MP2": 1.728, "CCSD(T)": 1.75, "ZBL": 2.194, "Kr–C": 2.021, "Molière": 2.057}, "formulas'_errors_in_%_of_r²SCAN's_distance": {"ZBL": 28.2, "Kr–C": 18.1, "Molière": 20.2}, "of_the_methods_but_Hartree–Fock": {"spread_in_%_of_r²SCAN's_distance": 5.8, "against_ZBL": "all stop the atoms closer together"}}, {"energy_eV": 10, "distance_Å": {"r²SCAN": 1.517, "LDA": 1.494, "PBE0": 1.527, "ωB97M-V": 1.54, "Hartree–Fock": 1.587, "MP2": 1.523, "CCSD(T)": 1.535, "ZBL": 1.758, "Kr–C": 1.679, "Molière": 1.734}, "formulas'_errors_in_%_of_r²SCAN's_distance": {"ZBL": 15.9, "Kr–C": 10.7, "Molière": 14.3}, "of_the_methods_but_Hartree–Fock": {"spread_in_%_of_r²SCAN's_distance": 3.0, "against_ZBL": "all stop the atoms closer together"}}, {"energy_eV": 30, "distance_Å": {"r²SCAN": 1.296, "LDA": 1.285, "PBE0": 1.3, "ωB97M-V": 1.306, "Hartree–Fock": 1.326, "MP2": 1.299, "CCSD(T)": 1.304, "ZBL": 1.41, "Kr–C": 1.377, "Molière": 1.446}, "formulas'_errors_in_%_of_r²SCAN's_distance": {"ZBL": 8.7, "Kr–C": 6.2, "Molière": 11.6}, "of_the_methods_but_Hartree–Fock": {"spread_in_%_of_r²SCAN's_distance": 1.7, "against_ZBL": "all stop the atoms closer together"}}, {"energy_eV": 100, "distance_Å": {"r²SCAN": 1.031, "LDA": 1.026, "PBE0": 1.032, "ωB97M-V": 1.034, "Hartree–Fock": 1.041, "MP2": 1.032, "CCSD(T)": 1.034, "ZBL": 1.078, "Kr–C": 1.066, "Molière": 1.143}, "formulas'_errors_in_%_of_r²SCAN's_distance": {"ZBL": 4.5, "Kr–C": 3.4, "Molière": 10.9}, "of_the_methods_but_Hartree–Fock": {"spread_in_%_of_r²SCAN's_distance": 0.8, "against_ZBL": "all stop the atoms closer together"}}, {"energy_eV": 300, "distance_Å": {"r²SCAN": 0.806, "LDA": 0.804, "PBE0": 0.806, "ωB97M-V": 0.807, "Hartree–Fock": 0.809, "MP2": 0.807, "CCSD(T)": 0.807, "ZBL": 0.815, "Kr–C": 0.81, "Molière": 0.881}, "formulas'_errors_in_%_of_r²SCAN's_distance": {"ZBL": 1.1, "Kr–C": 0.5, "Molière": 9.2}, "of_the_methods_but_Hartree–Fock": {"spread_in_%_of_r²SCAN's_distance": 0.5, "against_ZBL": "all stop the atoms closer together"}}, {"energy_eV": 1000, "distance_Å": {"r²SCAN": 0.58, "LDA": 0.578, "PBE0": 0.58, "ωB97M-V": 0.58, "Hartree–Fock": 0.581, "MP2": 0.58, "CCSD(T)": 0.58, "ZBL": 0.572, "Kr–C": 0.57, "Molière": 0.617}, "formulas'_errors_in_%_of_r²SCAN's_distance": {"ZBL": -1.4, "Kr–C": -1.7, "Molière": 6.4}, "of_the_methods_but_Hartree–Fock": {"spread_in_%_of_r²SCAN's_distance": 0.3, "against_ZBL": "all stop the atoms farther apart"}}, {"energy_eV": 3000, "distance_Å": {"r²SCAN": 0.3953, "LDA": 0.3947, "PBE0": 0.3952, "ωB97M-V": 0.3954, "Hartree–Fock": 0.3957, "MP2": 0.3955, "CCSD(T)": 0.3955, "ZBL": 0.3922, "Kr–C": 0.3916, "Molière": 0.4094}, "formulas'_errors_in_%_of_r²SCAN's_distance": {"ZBL": -0.8, "Kr–C": -0.9, "Molière": 3.6}, "of_the_methods_but_Hartree–Fock": {"spread_in_%_of_r²SCAN's_distance": 0.2, "against_ZBL": "all stop the atoms farther apart"}}]}, "momentum_transfer_cross_section": {"about": "The classical scattering integral of 1 − cos θ over the impact area, at that energy in the centre-of-mass frame, by our own quadrature. A calculated curve counts only where it's positive, so the pair's attraction is left out. The nuclear stopping is the energy that the moving atom loses to one at rest, integrated over the impact area, and so is that area times half its loss in a head-on collision. It's for the elements' mean masses, and leaves out electronic stopping.", "values": [{"energy_eV": 100, "area_Å²": {"r²SCAN": 3.89, "LDA": 3.85, "PBE0": 3.89, "ωB97M-V": 3.91, "MP2": 3.89, "CCSD(T)": 3.91, "ZBL": 4.3, "Kr–C": 4.19, "Molière": 4.75}, "formulas'_errors_in_%_of_r²SCAN's_area": {"ZBL": 10.6, "Kr–C": 7.8, "Molière": 22.2}, "nuclear_stopping": {"K on Pd": {"energy_in_the_laboratory_eV": 137, "eV_Å²": {"r²SCAN": 209.0, "ZBL": 231.0}}, "Pd on K": {"energy_in_the_laboratory_eV": 372, "eV_Å²": {"r²SCAN": 569.0, "ZBL": 629.0}}}}, {"energy_eV": 300, "area_Å²": {"r²SCAN": 2.42, "LDA": 2.41, "PBE0": 2.42, "ωB97M-V": 2.43, "MP2": 2.43, "CCSD(T)": 2.43, "ZBL": 2.53, "Kr–C": 2.5, "Molière": 2.93}, "formulas'_errors_in_%_of_r²SCAN's_area": {"ZBL": 4.6, "Kr–C": 3.2, "Molière": 21.0}, "nuclear_stopping": {"K on Pd": {"energy_in_the_laboratory_eV": 410, "eV_Å²": {"r²SCAN": 391.0, "ZBL": 408.0}}, "Pd on K": {"energy_in_the_laboratory_eV": 1117, "eV_Å²": {"r²SCAN": 1060.0, "ZBL": 1110.0}}}}, {"energy_eV": 1000, "area_Å²": {"r²SCAN": 1.33, "LDA": 1.32, "PBE0": 1.33, "ωB97M-V": 1.33, "MP2": 1.33, "CCSD(T)": 1.33, "ZBL": 1.3, "Kr–C": 1.29, "Molière": 1.53}, "formulas'_errors_in_%_of_r²SCAN's_area": {"ZBL": -2.2, "Kr–C": -2.9, "Molière": 15.0}, "nuclear_stopping": {"K on Pd": {"energy_in_the_laboratory_eV": 1367, "eV_Å²": {"r²SCAN": 714.0, "ZBL": 698.0}}, "Pd on K": {"energy_in_the_laboratory_eV": 3722, "eV_Å²": {"r²SCAN": 1940.0, "ZBL": 1900.0}}}}, {"energy_eV": 3000, "area_Å²": {"r²SCAN": 0.657, "LDA": 0.654, "PBE0": 0.656, "ωB97M-V": 0.657, "MP2": 0.657, "CCSD(T)": 0.657, "ZBL": 0.641, "Kr–C": 0.639, "Molière": 0.727}, "formulas'_errors_in_%_of_r²SCAN's_area": {"ZBL": -2.3, "Kr–C": -2.6, "Molière": 10.8}, "nuclear_stopping": {"K on Pd": {"energy_in_the_laboratory_eV": 4102, "eV_Å²": {"r²SCAN": 1060.0, "ZBL": 1030.0}}, "Pd on K": {"energy_in_the_laboratory_eV": 11166, "eV_Å²": {"r²SCAN": 2880.0, "ZBL": 2810.0}}}}]}, "electronic_states": {"about": "In r²SCAN. The screening is the energy as a share of the bare nuclei's repulsion. The spin is the excess of electrons with one spin over those with the other, or 2S. Where S² is well over S(S + 1), the determinant mixes several spin states, and its spin needn't be the true ground state's. Other methods' spins are given where their lowest configuration's differs. A dipole is positive if the second atom's end is. The next configuration's energy is over the lowest's, and is given only where one that was run lies within 1 eV. It has to differ in its numbers of σ, π, δ or φ electrons, or of doubly filled orbitals.", "values": [{"distance_Å": 0.25, "screening": 0.182, "electrons": "26 σ, 27 π, 12 δ", "spin": 1, "S²": 0.77, "highest_filled_level_eV": -6.9, "dipole_D": 0.19, "next_configuration_eV": 0.15, "starts_tried": 6}, {"distance_Å": 0.3, "screening": 0.146, "electrons": "25 σ, 28 π, 12 δ", "spin": 1, "S²": 0.76, "highest_filled_level_eV": -6.79, "dipole_D": 0.01, "next_configuration_eV": 0.57, "starts_tried": 10}, {"distance_Å": 0.35, "screening": 0.116, "electrons": "27 σ, 28 π, 10 δ", "spin": 3, "S²": 3.76, "highest_filled_level_eV": -6.78, "dipole_D": -1.45, "starts_tried": 19}, {"distance_Å": 0.4, "screening": 0.0923, "electrons": "28 σ, 28 π, 9 δ", "spin": 1, "S²": 0.75, "highest_filled_level_eV": -5.21, "dipole_D": -3.59, "next_configuration_eV": 0.16, "starts_tried": 16}, {"distance_Å": 0.45, "screening": 0.0748, "electrons": "28 σ, 28 π, 9 δ", "spin": 1, "S²": 0.75, "highest_filled_level_eV": -2.15, "dipole_D": -4.24, "starts_tried": 9}, {"distance_Å": 0.5, "screening": 0.0615, "electrons": "28 σ, 29 π, 8 δ", "spin": 1, "S²": 0.76, "highest_filled_level_eV": -2.13, "dipole_D": -3.19, "next_configuration_eV": 0.14, "starts_tried": 8}, {"distance_Å": 0.6, "screening": 0.0428, "electrons": "28 σ, 29 π, 8 δ", "spin": 1, "S²": 0.76, "highest_filled_level_eV": -2.11, "dipole_D": -2.3, "next_configuration_eV": 0.59, "starts_tried": 8}, {"distance_Å": 0.7, "screening": 0.0295, "electrons": "29 σ, 28 π, 8 δ", "spin": 1, "S²": 0.75, "highest_filled_level_eV": -3.32, "dipole_D": -1.31, "starts_tried": 6}, {"distance_Å": 0.8, "screening": 0.0197, "electrons": "29 σ, 28 π, 8 δ", "spin": 1, "S²": 0.75, "highest_filled_level_eV": -3.44, "dipole_D": -0.51, "starts_tried": 6}, {"distance_Å": 0.9, "screening": 0.0133, "electrons": "29 σ, 28 π, 8 δ", "spin": 1, "S²": 0.75, "highest_filled_level_eV": -3.42, "dipole_D": -0.51, "starts_tried": 6}, {"distance_Å": 1.0, "screening": 0.00917, "electrons": "29 σ, 28 π, 8 δ", "spin": 1, "S²": 0.75, "highest_filled_level_eV": -3.42, "dipole_D": -0.88, "starts_tried": 6}, {"distance_Å": 1.1, "screening": 0.00639, "electrons": "29 σ, 28 π, 8 δ", "spin": 1, "S²": 0.75, "highest_filled_level_eV": -3.39, "dipole_D": -1.54, "starts_tried": 6}, {"distance_Å": 1.2, "screening": 0.00445, "electrons": "29 σ, 28 π, 8 δ", "spin": 1, "S²": 0.75, "highest_filled_level_eV": -3.32, "dipole_D": -2.32, "starts_tried": 6}, {"distance_Å": 1.3, "screening": 0.00305, "electrons": "29 σ, 28 π, 8 δ", "spin": 1, "S²": 0.75, "highest_filled_level_eV": -3.23, "dipole_D": -3.11, "starts_tried": 6}, {"distance_Å": 1.4, "screening": 0.00203, "electrons": "29 σ, 28 π, 8 δ", "spin": 1, "S²": 0.75, "highest_filled_level_eV": -3.16, "dipole_D": -3.84, "starts_tried": 6}, {"distance_Å": 1.5, "screening": 0.0013, "electrons": "29 σ, 28 π, 8 δ", "spin": 1, "S²": 0.75, "highest_filled_level_eV": -3.11, "dipole_D": -4.44, "starts_tried": 6}, {"distance_Å": 1.6, "screening": 0.000794, "electrons": "29 σ, 28 π, 8 δ", "spin": 1, "S²": 0.75, "highest_filled_level_eV": -3.1, "dipole_D": -4.92, "starts_tried": 6}, {"distance_Å": 1.8, "screening": 0.000204, "electrons": "29 σ, 28 π, 8 δ", "spin": 1, "S²": 0.75, "highest_filled_level_eV": -3.13, "dipole_D": -5.52, "starts_tried": 8}, {"distance_Å": 2.0, "screening": -6.5e-05, "electrons": "29 σ, 28 π, 8 δ", "spin": 1, "S²": 0.75, "highest_filled_level_eV": -3.19, "dipole_D": -5.83, "starts_tried": 13}, {"distance_Å": 2.2, "screening": -0.000194, "electrons": "29 σ, 28 π, 8 δ", "spin": 1, "S²": 0.76, "highest_filled_level_eV": -3.22, "dipole_D": -5.98, "starts_tried": 13}]}, "convergence_with_the_basis": [{"distance_Å": 0.4, "r²SCAN_eV": {"double_zeta": 2929.5, "triple_zeta": 2904.6, "quadruple_zeta": 2901.7}, "triple_over_quadruple_in_%": 0.1}, {"distance_Å": 0.8, "r²SCAN_eV": {"double_zeta": 316.9, "triple_zeta": 310.2, "quadruple_zeta": 309.4}, "triple_over_quadruple_in_%": 0.2}, {"distance_Å": 1.3, "r²SCAN_eV": {"double_zeta": 30.87, "triple_zeta": 29.5, "quadruple_zeta": 29.37}, "triple_over_quadruple_in_%": 0.4}, {"distance_Å": 1.8, "r²SCAN_eV": {"double_zeta": 1.608, "triple_zeta": 1.428, "quadruple_zeta": 1.397}, "triple_over_quadruple_in_%": 2.3}], "against_VASP": {"about": "How close VASP's PAW files can come. These are other runs than those above: r²SCAN without spin and with Fermi smearing of 0.3 eV, for the pair and its atoms, so that both codes treat spin and occupations alike. The values are free energies. VASP had its PBE-made files, a cubic box of 11 Å and the stated cutoff. Its error is against PySCF with all electrons, and includes those of its frozen cores, its overlapping spheres, its cutoff and its box, and that of PySCF's basis. The box's reached 3.5% in tests with Cs, at 3 eV. VASP's error is given as a percentage only where the all-electron repulsion is over 3 eV. A null is a run that didn't converge or finish, as VASP's may not where its spheres overlap far.", "values": [{"distance_Å": 0.9, "all_electrons_eV": 186.5, "VASP_eV": {"K_pv and Pd at 400 eV": 123.5, "K_sv and Pd_pv at 400 eV": 222.4, "K_sv_GW and Pd_sv_GW at 900 eV": 243.2}, "error_in_%": {"K_pv and Pd at 400 eV": -33.8, "K_sv and Pd_pv at 400 eV": 19.3, "K_sv_GW and Pd_sv_GW at 900 eV": 30.4}}, {"distance_Å": 1.0, "all_electrons_eV": 115.7, "VASP_eV": {"K_pv and Pd at 400 eV": 79.32, "K_sv and Pd_pv at 400 eV": 142.7, "K_sv_GW and Pd_sv_GW at 900 eV": 153.3}, "error_in_%": {"K_pv and Pd at 400 eV": -31.5, "K_sv and Pd_pv at 400 eV": 23.3, "K_sv_GW and Pd_sv_GW at 900 eV": 32.5}}, {"distance_Å": 1.1, "all_electrons_eV": 73.52, "VASP_eV": {"K_pv and Pd at 400 eV": 51.48, "K_sv and Pd_pv at 400 eV": 94.9, "K_sv_GW and Pd_sv_GW at 900 eV": 94.18}, "error_in_%": {"K_pv and Pd at 400 eV": -30.0, "K_sv and Pd_pv at 400 eV": 29.1, "K_sv_GW and Pd_sv_GW at 900 eV": 28.1}}, {"distance_Å": 1.2, "all_electrons_eV": 47.07, "VASP_eV": {"K_pv and Pd at 400 eV": 34.27, "K_sv and Pd_pv at 400 eV": 63.02, "K_sv_GW and Pd_sv_GW at 900 eV": 56.76}, "error_in_%": {"K_pv and Pd at 400 eV": -27.2, "K_sv and Pd_pv at 400 eV": 33.9, "K_sv_GW and Pd_sv_GW at 900 eV": 20.6}}, {"distance_Å": 1.3, "all_electrons_eV": 29.93, "VASP_eV": {"K_pv and Pd at 400 eV": 23.55, "K_sv and Pd_pv at 400 eV": 40.43, "K_sv_GW and Pd_sv_GW at 900 eV": 34.0}, "error_in_%": {"K_pv and Pd at 400 eV": -21.3, "K_sv and Pd_pv at 400 eV": 35.1, "K_sv_GW and Pd_sv_GW at 900 eV": 13.6}}, {"distance_Å": 1.4, "all_electrons_eV": 18.69, "VASP_eV": {"K_pv and Pd at 400 eV": 16.35, "K_sv and Pd_pv at 400 eV": 24.96, "K_sv_GW and Pd_sv_GW at 900 eV": 20.26}, "error_in_%": {"K_pv and Pd at 400 eV": -12.5, "K_sv and Pd_pv at 400 eV": 33.5, "K_sv_GW and Pd_sv_GW at 900 eV": 8.4}}, {"distance_Å": 1.5, "all_electrons_eV": 11.37, "VASP_eV": {"K_pv and Pd at 400 eV": 11.17, "K_sv and Pd_pv at 400 eV": 14.89, "K_sv_GW and Pd_sv_GW at 900 eV": 11.9}, "error_in_%": {"K_pv and Pd at 400 eV": -1.8, "K_sv and Pd_pv at 400 eV": 31.1, "K_sv_GW and Pd_sv_GW at 900 eV": 4.7}}, {"distance_Å": 1.6, "all_electrons_eV": 6.647, "VASP_eV": {"K_pv and Pd at 400 eV": 7.363, "K_sv and Pd_pv at 400 eV": 8.586, "K_sv_GW and Pd_sv_GW at 900 eV": 6.781}, "error_in_%": {"K_pv and Pd at 400 eV": 10.8, "K_sv and Pd_pv at 400 eV": 29.2, "K_sv_GW and Pd_sv_GW at 900 eV": 2.0}}, {"distance_Å": 1.8, "all_electrons_eV": 1.772, "VASP_eV": {"K_pv and Pd at 400 eV": 2.67, "K_sv and Pd_pv at 400 eV": 2.381, "K_sv_GW and Pd_sv_GW at 900 eV": 1.768}}, {"distance_Å": 2.0, "all_electrons_eV": -0.127, "VASP_eV": {"K_pv and Pd at 400 eV": 0.432, "K_sv and Pd_pv at 400 eV": 0.098, "K_sv_GW and Pd_sv_GW at 900 eV": -0.115}}, {"distance_Å": 2.2, "all_electrons_eV": -0.874, "VASP_eV": {"K_pv and Pd at 400 eV": -0.577, "K_sv and Pd_pv at 400 eV": -0.775, "K_sv_GW and Pd_sv_GW at 900 eV": -0.854}}]}, "run_times": ["a free atom's levels in PySCF, in r²SCAN and then Hartree–Fock, to choose its frozen core, 2 runs (1 atoms): 3 to 4 s each on 16 vCPUs (AMD EPYC).", "all-electron runs of a free atom in PySCF: a search of its configurations in r²SCAN, and then LDA, PBE0, ωB97M-V, Hartree–Fock, MP2 and CCSD(T), 2 runs (1 atoms): 12 to 96 s each on 16 vCPUs (AMD EPYC).", "all-electron runs of the pair at each distance in PySCF: a search of its configurations in r²SCAN, and then LDA, PBE0, ωB97M-V, Hartree–Fock, MP2 and CCSD(T) (2 atoms): 1,081 s on 32 vCPUs (AMD EPYC).", "a search of the pair's configurations, in all-electron Hartree–Fock in PySCF (2 atoms): 344 s on 16 vCPUs (AMD EPYC).", "all-electron runs of a free atom in PySCF, from each high-spin filling of its s and d orbitals: r²SCAN, LDA, PBE0, ωB97M-V, Hartree–Fock, MP2 and CCSD(T) (1 atoms): 70 s on 16 vCPUs (AMD EPYC).", "all-electron r²SCAN single points without spin in PySCF, of the pair and its atoms (2 atoms): 85 s on 16 vCPUs (AMD EPYC)."]}